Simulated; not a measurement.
{"formula": "Sc2InIrO8", "space_group": "Cmmm", "property": "relaxed structure and formation energy", "method": {"name": "r²SCAN", "program": "The DFT code, and the DFT code for spin–orbit coupling, in r²SCAN's locally collinear form", "known_error": "On oxides and halides in our tests, it missed measured formation enthalpies by 0.07 eV per atom and volumes by 1% on average. Its competing phases and elements may have used any of our builds. Put on one zero, their energies agreed within 0.13 meV per atom in nine of ten, but about one magnetic run in fifty ended in another state."}, "notes": ["A learned potential took the relaxation's first steps, and DFT finished it. No distortion of lower symmetry was looked for, except any that an order of spins or orbitals brings, so the crystal may be unstable against one.", "The values with spin–orbit coupling rest on a further run, with no atom moved and the spins started along c. All the others leave it out.", "The hull is built from a list of measured and predicted phases of these elements, in the same method. Most of those were relaxed by a learned potential and then loosely by DFT, which in a few left the potential's cell as it was.", "In our tests the cohesive energies of 22 transition metals missed by 0.4 eV per atom on average, and a compound carries its elements' errors in proportion.", "A label such as O1 counts that element's sites, in the structure's order.", "Our list of phases has no other structure of this formula, so none was compared.", "Without a U, r²SCAN can turn an insulating oxide or halide with moments into a metal.", "The magnetic orders were compared without spin–orbit coupling, which is strong on Ir, and can change which is lowest.", "r²SCAN can give a metal moments that are too large, or that the real one lacks, and can choose the wrong order."], "caution": "Some of these results are doubtful; see the notes after them.", "values": {"formation_energy_eV_per_atom": -2.14, "energy_above_hull_meV_per_atom": 93, "cohesive_energy_eV_per_atom": 5.5, "band_gap_eV": 0.0, "states_at_fermi_level_per_eV_per_atom": 0.16, "unenhanced_sommerfeld_coefficient_mJ_per_K2_per_mol_of_atoms": 0.38, "density_g_per_cm3": 6.02, "volume_Å3_per_atom": 12.06, "magnetic_order": "ferromagnetic", "kind_of_order_is_decided_in_this_method": false, "net_moment_μB_per_formula_unit": 2.0, "formation_energy_with_spin_orbit_eV_per_atom": -2.148, "band_gap_with_spin_orbit_eV": 0.0, "states_at_fermi_level_with_spin_orbit_per_eV_per_atom": 0.21, "dimensions_of_bonding": 3, "is_polar": false, "nearest_neighbours_Å": {"Ir–O": 1.89, "In–O": 2.03, "Sc–O": 2.03}, "neighbours": {"Sc": "6 O (2 at 2.03, 2 at 2.11 and 2 at 2.17 Å) [ScO₆ octahedron, angles 78 to 100°]", "In": "6 O (2 at 2.03 and 4 at 2.25 Å)", "Ir": "6 O (2 at 1.89 and 4 at 1.90 Å) [IrO₆ octahedron, angles 86 to 94°]", "O1": "1 In at 2.03 Å and 2 Sc at 2.03 Å", "O2": "1 Ir at 1.89 Å and 2 Sc at 2.17 Å", "O3": "1 Ir at 1.90 Å, 1 Sc at 2.11 Å and 1 In at 2.25 Å"}, "shortest_distances_of_other_pairs_Å": {"Sc–Sc": 3.16, "In–Ir": 3.22, "Sc–In": 3.66, "Sc–Ir": 3.69}, "lowest_mixture_of_other_formulas": [{"formula": "Sc2O3", "space_group": "Ia-3", "share_of_atoms": 0.417, "formation_energy_eV_per_atom": -3.857, "structure_is_from": "the Materials Project"}, {"formula": "IrO2", "space_group": "P4_2/mnm", "share_of_atoms": 0.25, "formation_energy_eV_per_atom": -0.949, "structure_is_from": "the Materials Project"}, {"formula": "In2O3", "space_group": "Ia-3", "share_of_atoms": 0.208, "formation_energy_eV_per_atom": -1.851, "structure_is_from": "the Materials Project"}, {"formula": "O2", "space_group": "C2/m", "share_of_atoms": 0.125, "formation_energy_eV_per_atom": -0.028, "structure_is_from": "the Materials Project"}], "energy_above_that_mixture_meV_per_atom": 93}, "structure": {"cell": {"a": 6.609, "b": 6.791, "c": 6.448}, "sites": [["Sc", "4k", 0, 0, 0.2452], ["In", "2b", 0.5, 0, 0], ["Ir", "2c", 0.5, 0, 0.5], ["O", "4g", 0.1928, 0, 0], ["O", "4h", 0.2137, 0, 0.5], ["O", "8n", 0, 0.3088, 0.2858]], "relaxed_in": "r²SCAN", "before_relaxation": {"source": "a calculated one from the Alexandria database", "space_group": "Cmmm", "cell": {"a": 6.702, "b": 6.844, "c": 6.523}, "sites": [["Sc", "4k", 0, 0, 0.2428], ["In", "2b", 0.5, 0, 0], ["Ir", "2c", 0.5, 0, 0.5], ["O", "4g", 0.1899, 0, 0], ["O", "4h", 0.2174, 0, 0.5], ["O", "8n", 0, 0.308, 0.2816]]}}, "notes_on_the_results": {"notes": ["The states at the Fermi level are averaged over about 0.1 eV. Its bands overlap so little that this average may be what gives it most of them, so they and the Sommerfeld coefficient are only rough.", "Through its 6 O, Sc shares edges with 2 Sc, and corners with 4 In and 4 Ir. Through its 6 O, In shares edges with 2 Ir, and corners with 8 Sc. Through its 6 O, Ir shares edges with 2 In, and corners with 8 Sc.", "The formation energy is relative to hcp Sc (ferromagnetic in r²SCAN, unlike the real metal; the moments lower that metal by about 40 meV per Sc atom), tetragonal In, fcc Ir and O₂ molecules.", "The magnetic order is undecided, since the lowest states are too close to rank with confidence.", "It has no gap, as the valence and conduction bands overlap, by at least 0.18 eV.", "With spin–orbit coupling it has no gap, as the valence and conduction bands, of both spins together, overlap by at least 0.18 eV. Without it there is none, as they overlap by at least 0.18 eV. The two overlaps come from different k-points, so a change in them needn't all be the coupling's.", "With spin–orbit coupling, Ir's spin density can point many ways within each atom, and r²SCAN has no unique form for that. The run with it takes the locally collinear form, which follows the spin's direction at each point. The gap and Ir's spin can depend strongly on that choice, and on the code. The projected form, which is the DFT code's default and takes only the spin along one axis, tends to give narrower gaps, and the multicollinear form wider ones. None is known to be the most accurate. We haven't tested this form's energies or densities of states against another code."]}, "run_times": {"relaxation_and_ground_state": ["The learned potential PET-MAD, first guess at the structure, which DFT may not use (12 atoms): 21 s on 4 vCPUs (AMD EPYC).", "r²SCAN single point, 6 runs (12 atoms): from 9 s (192 k-points, light settings) to 18 s (256 k-points, spin-polarised, light settings) on 4 vCPUs (AMD EPYC), summing to 82 s.", "r²SCAN single point, 11 runs: from 8 s (24 atoms, 96 k-points, spin-polarised, light settings) to 89 s (48 atoms, 192 k-points, spin-polarised) on 16 vCPUs, summing to 4.7 min.", "r²SCAN relaxation, 3 runs: from 11 s (12 atoms, 256 k-points, 7 steps) to 75 s (48 atoms, 70 k-points, spin-polarised, 5 steps) on 16 vCPUs (AMD EPYC), summing to 1.7 min.", "r²SCAN single point with band energies, 5 runs (12 atoms, 768 k-points, spin-polarised): from 14 s (bands at 4 k-points) to 29 s (bands at 817 k-points) on 16 vCPUs (AMD EPYC), summing to 99 s.", "r²SCAN single point with band energies (12 atoms, 180 k-points, bands at 17 k-points, with the density of states on a finer mesh, spin-polarised): 44 s on 4 vCPUs (Intel Xeon).", "r²SCAN+SOC single point with band energies (12 atoms, 180 k-points, bands at 17 k-points, with a search for the band edges over many further k-points, with the density of states on a finer mesh): 4.8 min on 4 vCPUs (Intel Xeon).", "Together these used 2.6 vCPU-hours."]}}